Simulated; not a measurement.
{"formula": "Hf3Co2Rh", "space_group": "P4/mmm", "property": "plasma frequency and Fermi velocity", "method": {"name": "r²SCAN", "program": "The DFT code and BoltzTraP2 26.3.1", "known_error": "In our tests on 28 metals, its plasma frequencies missed the measured ones by 13% in the median and were mostly too high, most of all in the magnets Fe and FeSn, at 1.7 and 2.6 times the measured."}, "notes": ["BoltzTraP2 interpolated the bands from 1265 irreducible k-points. The sums over the Fermi surface are at 300 K, without spin–orbit coupling. The plasma frequency is Drude's, unscreened. All electrons are taken to have one mean free path λ, which isn't calculated. Correlations that make electrons heavier are left out.", "These are the figures of the magnetic order that is given, and can change much with that order.", "The remaining notes are on the crystal's structure and ground state.", "r²SCAN puts the magnetic metals Cr, Fe and Co too low in energy beside many of their compounds, so one that has been made can seem unstable, most of all where that element is among its competing phases.", "r²SCAN can give a metal moments that are too large, or that the real one lacks, and can choose the wrong order."], "structure": {"cell": {"a": 3.209, "c": 9.545}, "sites": [["Hf", "1a", 0, 0, 0], ["Hf", "2g", 0, 0, 0.3278], ["Co", "2h", 0.5, 0.5, 0.167], ["Rh", "1d", 0.5, 0.5, 0.5]], "relaxed_in": "r²SCAN", "starting_structure": "a calculated one from the Alexandria database"}, "values": {"plasma_frequency_eV": 4.36, "rms_fermi_velocity_1e5_m_per_s": 4.82, "resistivity_times_mean_free_path_1e-16_ohm_m2": 13.0, "lowest_plasma_frequency_eV": 2.97, "highest_plasma_frequency_eV": 4.9, "resistivity_times_mean_free_path_along_best_axis_1e-16_ohm_m2": 10.4, "resistivity_times_mean_free_path_along_worst_axis_1e-16_ohm_m2": 26.0, "spin_polarisation_of_current_percent": 26}, "ground_state": {"method": "r²SCAN", "program": "dft", "energy_above_hull_meV_per_atom": 18, "magnetic_order": "ferromagnetic"}, "notes_on_the_results": {"notes": ["The plasma frequency is 4.90 eV in the ab plane and 2.97 along c, with a root mean square of 4.36.", "The resistivity times λ is 10.4 × 10⁻¹⁶ Ω m² in the ab plane and 26.0 along c, with a harmonic mean of 13.0.", "The mean plasma frequency is 3.46 eV for the majority spin and 2.65 eV for the minority spin, which add in squares. In these sums the two spins have 0.36 and 0.15 states per eV and atom, with root-mean-square velocities of 4.54 and 5.45 × 10⁵ m/s. With one relaxation time, the current's spin polarisation is 26%, in favour of the majority spin."]}, "run_times": {"this_property": ["r²SCAN single point with band energies, 8 runs (6 atoms, 1,024 k-points, spin-polarised): from 16 s (bands at 84 k-points) to 27 s (bands at 632 k-points) on 16 vCPUs (AMD EPYC), summing to 3.0 min.", "BoltzTraP2, band interpolation and Boltzmann transport, 4 runs (6 atoms, 11 bands): from 9 s (198 irreducible k-points) to 24 s (1,265 irreducible k-points) on 4 vCPUs (AMD EPYC), summing to 55 s.", "Together these used 51 vCPU-minutes."]}}